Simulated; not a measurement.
{"formula": "SrMgFe(PO4)2", "space_group": "P-1", "property": "orbital make-up of the electronic states", "method": {"name": "r²SCAN+U (U = 2.5 eV on Fe), with Löwdin's projections of the states", "program": "our DFT code", "known_error": "In our tests on eleven compounds of Cr to Ni, VASP's U, which acts on other orbitals than our DFT code's, gave the d states 1 to 9 points more of the valence edge, in one made the lowest empty state another band's, and moved the d states' centre up by up to 0.4 eV and the anion's p down by up to 0.6 in the five where those were compared, while another choice of orbitals often changes a share by 10 to 60% of itself."}, "notes": ["Our DFT code projects the states on free atoms' orbitals, made orthogonal by Löwdin's method, and our own script averages over energy, so counts and shares are approximate.", "A shell's centre is the mean energy of the middle 80% of its filled states, over all its element's atoms, and its marks are the means around their 10% and 90% points. Its count includes its share of the bonds, so a formally empty shell has one too.", "What a shell has below the lowest energy that is counted, as in the 2s bands of N, O and F, is left out, so its count can be short.", "Energies are from the valence-band top, and states are counted down to −12 eV. A shell may have gaps between its marks, so its centre is a mean and needn't be a level. Weight in a distant band can pull a mark far out, and the centre too.", "The U lowers the filled states of the shell that it acts on and raises the empty ones, so these figures depend on its size.", "The shares of the highest filled and the lowest empty state are means over any states that are degenerate with them. Those within 0.3 eV can differ, since a flatter band nearby can outweigh that state.", "The rest of the states lies in shells that aren't named, such as most elements' outer s, or in no orbital, as between the atoms. Most metals' empty p shells aren't projected on, so their neighbours' counts and shares take in part of that weight.", "The empty d shell of Sr is projected on for the shares, and not for the counts.", "The d shell of Sr is wide enough to take in part of the neighbours' states, so its weight in the filled states can be too high.", "The remaining notes are on the crystal's structure and ground state.", "In our tests on oxides, the gap in r²SCAN with a U missed measured ones by 0.5 eV on average, and was about as often too wide as too narrow.", "r²SCAN+U can choose the wrong magnetic order, or give one to a crystal that really has none."], "caution": "The crystal's structure or ground state is in some doubt; see the notes after the results.", "values": {"filled_shells": {"Fe 3d": {"electrons_per_atom": 6.2, "centre_eV": -3.31, "lower_mark_eV": -6.3, "upper_mark_eV": -0.4}, "P 3p": {"electrons_per_atom": 1.0, "centre_eV": -6.8, "lower_mark_eV": -7.7, "upper_mark_eV": -4.4}, "O 2p": {"electrons_per_atom": 5.1, "centre_eV": -4.54, "lower_mark_eV": -7.8, "upper_mark_eV": -2.2}}, "shares_within_0.3_eV_of_the_valence_band_top_percent": {"Fe 3d": 92, "O 2p": 7, "the rest": 1}, "shares_within_0.3_eV_of_the_conduction_band_bottom_percent": {"Fe 3d": 91, "O 2p": 4, "P 3p": 1, "Sr 4d": 1, "the rest": 4}, "shares_of_the_highest_filled_state_percent": {"Fe 3d": 91, "O 2p": 8, "the rest": 1}, "shares_of_the_lowest_empty_state_percent": {"Fe 3d": 73, "O 2p": 4, "Sr 4d": 1, "P 3p": 1, "the rest": 22}}, "structure": {"cell": {"a": 5.528, "b": 6.667, "c": 9.347, "alpha": 109.94, "beta": 101.43, "gamma": 98.19}, "sites": [["Sr", "2i", 0.2441, 0.2013, 0.4461], ["Mg", "2i", 0.4978, 0.4084, 0.1498], ["Fe", "2i", 0.1318, 0.8448, 0.0557], ["P", "2i", 0.1123, 0.5774, 0.2671], ["P", "2i", 0.3414, 0.026, 0.8009], ["O", "2i", 0.117, 0.9493, 0.8606], ["O", "2i", 0.1251, 0.416, 0.1039], ["O", "2i", 0.1483, 0.4778, 0.7036], ["O", "2i", 0.1662, 0.8096, 0.2696], ["O", "2i", 0.2486, -0.0025, 0.63], ["O", "2i", 0.3321, 0.5469, 0.3818], ["O", "2i", 0.4577, 0.1138, 0.1825], ["O", "2i", 0.4794, 0.2683, 0.913]], "relaxed_in": "r²SCAN+U (U = 2.5 eV on Fe)", "starting_structure": "a calculated one from the Materials Project"}, "ground_state": {"method": "r²SCAN+U", "program": "our DFT code", "energy_above_hull_meV_per_atom": 8, "magnetic_order": "antiferromagnetic"}, "notes_on_the_results": {"notes": ["The remaining notes are on the crystal's structure and ground state.", "The electrons with a U may settle in several states, and this is the lowest that a search found in this cell."]}, "run_times": {"this_property": ["Our DFT code, r²SCAN+U single point with density of states, 2 runs (52 atoms, 36 k-points, 336-point k-mesh for the density of states, spin-polarised): 4.9 to 5.0 min each on 16 vCPUs (AMD EPYC).", "Of these, the runs added for the analysis of the shells (methods run: r²SCAN+U) used 79 vCPU-minutes.", "Of these, the runs added for the analysis of the band edges (methods run: r²SCAN+U) used 80 vCPU-minutes.", "A calculation may also rest on runs that weren't added for it."]}}